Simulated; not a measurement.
{"molecule": "SiCl(OH)", "what": "The cross section and rate for the ionisation of chloro(hydroxo)silicon by electrons, with its polarisability, in the gas", "formula": "HClOSi", "ligands": {"OH": "hydroxo"}, "about": "Each species is calculated as one molecule in vacuum, in its lowest form found. Molecules are chosen to fill series, and some have never been made.", "series": ["The ions of MCl(OH), in the gas", "The ions of Si(OH)X, in the gas", "The ions of SiClX, in the gas", "The ions of SiClₙ(OH), in the gas", "The ions of SiCl₂₋ₙ(OH)ₙ, in the gas", "The ions of SiCl(OH)ₙ, in the gas"], "method": {"structure": "The lowest form found of the neutral, a singlet, from starts that the learned potential OrbMol-v2 proposed. It was relaxed in ωB97X-D3(BJ), in PySCF.", "cross_section": "The binary-encounter-Bethe (BEB) model of Kim and Rudd (Phys. Rev. A 50, 3954), a formula with no fitted constant, on the binding and kinetic energies of Hartree–Fock orbitals from PySCF 2.15.1. Those are in def2-TZVP. The level with the largest share (95%) of the orbital that ωB97X-D3(BJ)'s ion lacks is moved to ωB97M-V's vertical ionisation energy, as is any that lies above that, and the others keep Hartree–Fock's energies, which are often too deep. The rates depend strongly on those levels, so they're rougher than the peak. It's the total over all the ions that a collision gives, but leaves out excitation followed by autoionisation. Orbitals of like energies are listed together. Atoms beyond Ne have that basis uncontracted, and SBKJC core potentials, after Huo and Kim (Chem. Phys. Lett. 319, 576). Ionisation from those cores is left out.", "on_G₀W₀'s_levels": "The same sum, on ωB97X-D3(BJ)'s orbitals in that basis, with their binding energies from PySCF's G₀W₀ (density-fitted, by analytic continuation), and with no level moved. Each estimates a band of the photoelectron spectrum, without spin–orbit coupling, though beyond about 20 eV a real band often breaks up into satellites. Levels that DFT puts deeper than 40 eV only keep DFT's energies, and are marked so. A level's make-up is Löwdin's, in the free atoms' orbitals.", "dipole_and_polarisability": "ωB97M-V without its VV10 term, in PySCF, with all electrons in x2c-TZVPPall and diffuse functions. The polarisability is the electronic part alone, from the dipole in small static fields."}, "checks_against_measurements": ["On 13 measured peak cross sections of main-group molecules (etchants, CO2 and halides of Si, Ga, Ge and Sn), BEB on Hartree–Fock's levels is off by a mean of 1.54 Å² (20.6%), and it misses the limits that were set beforehand (20% in values, 50% in their differences, and 85% of those with the right sign). Its mean signed error is -9.8%, and its largest is 3.71 Å². Its differences between related molecules are 38% off, and 10 of the 11 that are clearly not zero have the right sign. On those 13, BEB on G₀W₀'s levels is off by 22.7%, and misses the limits too. On 7 more (alcohols, oxides of nitrogen and C2H2), which are too few to judge, the two are off by 12.5% and 20.6%, or 16.1% and 19.5% with a rough value for SiMe4.", "The rates, and the cross sections away from the peak, aren't checked.", "On 240 measured photoelectron bands up to 20 eV, of 50 small closed-shell molecules with no metal (matched in order), G₀W₀ is off by a mean of 0.24 eV (1.6%) and at most 1.0 eV, which passes the limit of 3% that was set beforehand. On 58 measured first bands of closed shells, many with heavy atoms, G₀W₀ is off by a mean of 0.15 eV (1.3%) and at most 0.5 eV, which passes the limit of 3% that was set beforehand. Radicals' aren't checked.", "On 16 measured polarisabilities (of hydrides, halides, three metallocenes and OsO4), ωB97M-V is off by a mean of 0.31 Å³ (3.6%), which passes the limit of 6% that was set beforehand, as do its trends. It had no case like this one, so this counts as unchecked."], "vertical_ionisation_energy_eV": {"ωB97M-V": 10.12, "PBE0-D3(BJ)": 9.97, "r²SCAN-D4": 9.83, "B2GP-PLYP-D3(BJ)": 10.02, "CCSD(T)": 10.15}, "Hartree–Fock_orbitals_[binding_eV,kinetic_eV,electrons]": [[10.1, 17.6, 2, "moved to the ionisation energy"], [12.8, 25.8, 4], [15.0, 37.0, 2], [15.1, 52.5, 2], [17.3, 40.2, 2], [20.8, 44.1, 2], [29.7, 14.5, 2], [37.3, 71.0, 2], [560.2, 794.4, 2]], "BEB_cross_section_Å²": {"12 eV": 0.335, "15 eV": 1.18, "20 eV": 2.98, "30 eV": 5.44, "50 eV": 7.38, "70 eV": 7.75, "100 eV": 7.49, "200 eV": 5.89, "500 eV": 3.43, "1000 eV": 2.07}, "its_peak": {"eV": 72, "Å²": 7.76}, "BEB_rate_coefficient_for_Maxwellian_electrons_m³_per_s": {"kT = 2 eV": {"value": 1.9e-16, "with_the_methods'_highest_and_lowest_ionisation_energies": [1.9e-16, 2.2e-16]}, "kT = 3 eV": {"value": 1.6e-15, "with_the_methods'_highest_and_lowest_ionisation_energies": [1.6e-15, 1.8e-15]}, "kT = 5 eV": {"value": 1.1e-14, "with_the_methods'_highest_and_lowest_ionisation_energies": [1.1e-14, 1.1e-14]}, "kT = 10 eV": {"value": 5.5e-14, "with_the_methods'_highest_and_lowest_ionisation_energies": [5.5e-14, 5.7e-14]}}, "on_G₀W₀'s_levels": {"G₀W₀_levels_[binding_eV,kinetic_eV,electrons,make-up]": [[10.2, 19.4, 2, "41% Si 3s, 28% Si 3p"], [12.2, 29.5, 4, "82% Cl 3p"], [13.7, 49.0, 2, "77% O 2p"], [13.9, 41.7, 2, "50% O 2p, 36% Cl 3p"], [15.9, 34.1, 2, "38% Cl 3p, 31% O 2p"], [19.3, 43.1, 2, "65% O 2p"], [25.1, 14.8, 2, "84% Cl 3s"], [32.2, 71.2, 2, "72% O 2s"], [523.8, 793.8, 2, "100% O 1s", "DFT's"]], "BEB_cross_section_Å²": {"12 eV": 0.306, "15 eV": 1.39, "20 eV": 3.38, "30 eV": 6.06, "50 eV": 8.14, "70 eV": 8.51, "100 eV": 8.2, "200 eV": 6.41, "500 eV": 3.72, "1000 eV": 2.24}, "its_peak": {"eV": 70, "Å²": 8.51}, "BEB_rate_coefficient_for_Maxwellian_electrons_m³_per_s": {"kT = 2 eV": 2.1e-16, "kT = 3 eV": 1.8e-15, "kT = 5 eV": 1.2e-14, "kT = 10 eV": 6.1e-14}, "agreement": "Its first level, at 10.18 eV, is 1% above ωB97M-V's vertical ionisation energy. Its peak is 10% above that on Hartree–Fock's levels, and its rate at kT = 3 eV is 12% above theirs."}, "in_ωB97M-V": {"dipole_moment_D": 0.77, "mean_polarisability_Å³": 7.2}, "atoms_in_ωB97X-D3(BJ)_Å": "Si 0.000 0.000 0.000; Cl 1.389 1.578 -0.129; O 0.999 -1.269 0.279; H 1.951 -1.132 0.338", "run_times": ["ωB97X-D3(BJ) relaxations of a neutral species, with its vibrations, and its single points in four functionals and with spin–orbit coupling, and its ions at that structure, its Hartree–Fock orbitals and its dipole in small fields, in PySCF (4 atoms): 116 s on 4 vCPUs (AMD EPYC).", "ωB97X-D3(BJ) single points of a neutral and its cation, with the neutral's Hartree–Fock orbitals and G0W0 levels, in PySCF (4 atoms): 20 s on 4 vCPUs (AMD EPYC)."]}